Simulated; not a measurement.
{"formula": "Ce2TeSe3", "space_group": "Pma2", "property": "orbital make-up of the electronic states", "method": {"name": "r²SCAN+rVV10, with Löwdin's projections of the states", "program": "our DFT code", "known_error": "In our tests on 61 crystals, our DFT code and VASP agreed within 0.05 eV on a centre and 1 point on a share nine times in ten, but another choice of orbitals often changes a share by 10 to 60% of itself, and typically moves a centre by 0.1 eV, or by 0.3 for an early metal's d and 0.7 for a metal's p."}, "notes": ["Our DFT code projects the states on free atoms' orbitals, made orthogonal by Löwdin's method, and our own script averages over energy, so counts and shares are approximate.", "A shell's centre is the mean energy of the middle 80% of its filled states, over all its element's atoms, and its marks are the means around their 10% and 90% points. Its count includes its share of the bonds, so a formally empty shell has one too.", "Energies are from the Fermi level, and states are counted down to −12 eV, or −17 for Ce 5d, Te 5s, Te 5p and Se 4p. A shell may have gaps between its marks, so its centre is a mean and needn't be a level. Weight in a distant band can pull a mark far out, and the centre too.", "Densities of states are of both spins, and are converged to about 5%, except beside narrow peaks and in dips. Those at the Fermi level are averaged over about 0.1 eV, so beside a steep edge they take in its tail.", "The rest of the states lies in shells that aren't named, such as most elements' outer s, or in no orbital, as between the atoms. Most metals' empty p shells aren't projected on, so their neighbours' counts and shares take in part of that weight.", "The d shell of Ce is wide enough to take in part of the neighbours' states, so its weight in the filled states and at the Fermi level can be too high.", "These states are calculated without spin–orbit coupling, which would split Ce 4f, Se 4p and Te 5p.", "The remaining notes are on the crystal's structure and ground state.", "r²SCAN leaves the 4f electron of trivalent Ce at the Fermi level, which can make an insulator a metal. A partly filled 4f shell has several states in r²SCAN, and a calculation can end in one that is up to 0.1 eV per atom above the lowest.", "r²SCAN+rVV10 can give a metal moments that are too large, or that the real one lacks, and can choose the wrong order."], "caution": "The crystal's structure or ground state is in some doubt; see the notes after the results.", "structure": {"cell": {"a": 8.614, "b": 4.271, "c": 8.658}, "sites": [["Ce", "2a", 0, 0, 0], ["Ce", "2c", 0.25, 0.4763, 0.428], ["Te", "2b", 0, 0.5, 0.7146], ["Se", "2a", 0, 0, 0.3479], ["Se", "2c", 0.25, 0.4895, 0.079], ["Se", "2c", 0.25, 0.9208, 0.7122]], "relaxed_in": "r²SCAN+rVV10", "starting_structure": "a calculated one from the Open Quantum Materials Database"}, "values": {"filled_shells": {"Ce 5d": {"electrons_per_atom": 1.8, "centre_eV": null, "lower_mark_eV": null, "upper_mark_eV": -2.2}, "Ce 4f": {"electrons_per_atom": 1.2, "centre_eV": -0.65, "lower_mark_eV": -2.4, "upper_mark_eV": -0.4}, "Te 5s": {"electrons_per_atom": 1.7, "centre_eV": -11.6, "lower_mark_eV": -13.5, "upper_mark_eV": -7.2}, "Te 5p": {"electrons_per_atom": 4.0, "centre_eV": -3.5, "lower_mark_eV": -6.2, "upper_mark_eV": -1.2}, "Se 4p": {"electrons_per_atom": 4.5, "centre_eV": -3.3, "lower_mark_eV": -5.1, "upper_mark_eV": -1.9}}, "states_at_the_fermi_level_per_eV_per_atom": 0.074, "mean_states_per_eV_per_atom_in_ranges_from_the_fermi_level": {"−1.5 to 0 eV": 0.39, "−0.3 to 0 eV": 0.12, "0 to 0.3 eV": 0.064, "0 to 1.5 eV": 2.16}, "shares_at_the_fermi_level_percent": {"Se 4p": 28, "Te 5p": 24, "Ce 5d": 23, "Ce 4f": 19, "Te 5s": 2, "the rest": 4}, "states_at_the_fermi_level_per_eV_per_atom_of_its_element": {"Ce 5d": 0.052, "Ce 4f": 0.043, "Te 5s": 0.009, "Te 5p": 0.11, "Se 4p": 0.041}}, "ground_state": {"method": "r²SCAN+rVV10", "program": "our DFT code", "energy_above_hull_meV_per_atom": 35, "magnetic_order": "ferromagnetic", "kind_of_order_is_decided_in_this_method": false}, "notes_on_the_results": {"notes": ["Part of Ce 5d lies far down, among the s bands, which pull its lower mark down to −11.8 eV, and can pull its centre too, which comes out at −4.16 eV, so neither is given as a value.", "Within 1.5 eV of the Fermi level the density of states, per eV and atom and averaged over about 0.1 eV, is highest (6.86) at +1.40 eV. Within 1.5 eV of the Fermi level it is lowest (0.047) at +0.10 eV.", "The remaining notes are on the crystal's structure and ground state.", "The crystal's relaxation began in space group Pc with 12 atoms in the primitive cell, and ended within 0.03 Å of the higher symmetry of space group Pma2.", "The magnetic order is undecided, since the lowest states are too close to rank with confidence."]}, "run_times": {"this_property": ["Our DFT code, r²SCAN+rVV10 single point with density of states (12 atoms, 128 k-points, 960-point k-mesh for the density of states, spin-polarised): 21 min on 16 vCPUs (AMD EPYC)."]}}